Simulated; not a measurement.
{"formula": "La5Ag3", "space_group": "P4/mmm", "property": "magnetic ground state among collinear orders", "method": {"name": "r²SCAN", "program": "dft", "known_error": "On metals with no moment on V to Ni or in an f shell in our tests, it told rightly whether a magnet has a net moment or is an antiferromagnet in 4 of 7, gave moments to 7 of 18 that have no magnetic order, and made weak magnets' moments several times too large. Its competing phases and elements may have used any of our builds. Put on one zero, their energies agreed within 0.13 meV per atom in nine of ten, but about one magnetic run in fifty ended in another state."}, "notes": ["The moments are spins alone, and a site's is that within a sphere whose radius is about 0.4 of its atom's shortest bond.", "A label such as La2 counts that element's sites, in the structure's order.", "r²SCAN can give a metal moments that are too large, or that the real one lacks, and can choose the wrong order."], "caution": "Some of these results are doubtful; see the notes after them.", "values": {"magnetic_order": "antiferromagnetic", "kind_of_order_is_decided_in_this_method": false, "net_moment_μB_per_formula_unit": 0.0, "site_moments_μB": {"La2": [0.26, -0.26], "La3": [0.28, -0.28]}, "list_of_orders": [{"order": "the ground state's order (spins opposed in none of the La3–La3 pairs at 3.75 Å and all of the La2–La2 pairs at 7.54 Å)", "energy_meV_per_magnetic_atom": -4.3}, {"order": "parallel spins", "energy_meV_per_magnetic_atom": 0}, {"order": "spins opposed in all of the La3–La3 pairs at 3.75 Å and all of the La2–La2 pairs at 7.54 Å", "energy_meV_per_magnetic_atom": 13.3}]}, "structure": {"cell": {"a": 3.83, "c": 16.703}, "sites": [["La", "1a", 0, 0, 0], ["La", "2g", 0, 0, 0.2257], ["La", "2h", 0.5, 0.5, 0.3878], ["Ag", "1b", 0, 0, 0.5], ["Ag", "2h", 0.5, 0.5, 0.1162]], "relaxed_in": "r²SCAN", "starting_structure": "a calculated one from the Alexandria database"}, "ground_state": {"method": "r²SCAN", "program": "dft", "energy_above_hull_meV_per_atom": 5}, "notes_on_the_results": {"notes": ["By their coarse meshes of k-points, the list's energies can be several meV off.", "The magnetic order is undecided, since the lowest states are too close to rank with confidence. One of them has a net moment of 2.3 μB per formula unit, and the values are for another. Spins are parallel out to 7.00 Å, and opposed in all of the La2–La2 pairs at 7.54 Å and in none at 7.66 Å.", "This is the lowest state found from 17 collinear starts. The list's distances and energies, per magnetic atom, are from rougher runs with fewer k-points, on the structure relaxed from parallel spins. With the full k-points, and relaxed only where that promised a gain, this state lies 3.3 meV per magnetic atom below parallel spins. Relaxing this order promised next to no gain, so its structure is the one to which the parallel start relaxed. The list leaves out further states, from +18.4 up. The atoms that count as magnetic here are 4/5 of the La."]}}